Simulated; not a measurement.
{"formula": "LiTa3O8", "space_group": "C2/c", "property": "large polarons", "method": {"name": "r²SCAN, by Fröhlich's model and Feynman's solution of it, from the band masses, the Born charges and the vibrations at Γ", "program": "dft", "known_error": "In our tests on six simple semiconductors and halides, the electrons' coupling lay within 20% of the value that follows from measurements in five (listed by Devreese, arXiv:cond-mat/0004497) and was half of it in CuCl (whose measured phonon we took from memory), and holes, edges of d or f bands and compounds of Pb, Bi or Po weren't tested."}, "notes": ["Spin–orbit coupling is left out. Where an edge is made of the levels of Ta, other than s levels, it can change that carrier's mass severalfold, and the other values change with the mass.", "Masses are in electron masses, at the polar phonons' energy from each band edge, and α is the Fröhlich coupling. The model leaves out short-range forces, which can trap a carrier whatever its α.", "Here k is in the reciprocal vectors of the cell that is given.", "The remaining notes are on the crystal's structure and ground state.", "In a wide-gap oxide of Ti, V, Nb, Ta, Mo or W, the gap in r²SCAN is typically 0 to 15% below the measured edge of absorption, by our tests."], "caution": "The crystal's structure or ground state is in some doubt; see the notes after the results.", "structure": {"cell": {"a": 9.429, "b": 11.565, "c": 5.045, "beta": 90.94}, "sites": [["Li", "4e", 0, 0.1572, 0.25], ["Ta", "4e", 0, 0.6692, 0.25], ["Ta", "8f", 0.2406, 0.0868, 0.7463], ["O", "8f", 0.1166, 0.3219, 0.0754], ["O", "8f", 0.1167, 0.197, 0.6048], ["O", "8f", 0.1325, 0.4366, 0.5818], ["O", "8f", 0.1461, 0.0491, 0.064]], "relaxed_in": "r²SCAN", "starting_structure": "a measured one from the Crystallography Open Database"}, "values": {"electron_frohlich_coupling": 2.71, "electron_polaron_binding_meV": 234, "electron_polaron_mass_m_e": 2.6, "hole_frohlich_coupling": 3.75, "hole_polaron_binding_meV": 328, "hole_polaron_mass_m_e": 8.0, "mean_longitudinal_polar_phonon_meV": 83}, "ground_state": {"method": "r²SCAN", "program": "dft", "energy_above_hull_meV_per_atom": 0, "magnetic_order": "none"}, "notes_on_the_results": {"notes": ["ε∞ is 4.72 and ε₀ is 26.7, and 1/ε∞ − 1/ε₀, as a mean over directions, is 0.174. The longitudinal polar modes that screen most lie between 46 and 108 meV.", "Electrons, at a point near k = (0.08, 0, −0.29): the conductivity mass is 1.4, and α uses ⟨√m⟩² = 1.4. Summed over the polar modes, α is 2.71, and with a mean phonon of 83 meV the length √(ħ/2mω) is 5.7 Å. That is only a few atomic spacings, so the model's values are rough, and the carrier may well trap itself and hop. The polaron is bound by 234 meV, and its mass is 2.6.", "Holes, at Γ: the conductivity mass is 2.7, and α uses ⟨√m⟩² = 2.7. Summed over the polar modes, α is 3.75, and with a mean phonon of 83 meV the length √(ħ/2mω) is 4.1 Å. The polaron is bound by 328 meV, and its mass is 8.0. With the band's anisotropy, the coupling adds to the polaron's mass, to first order, as α = 4.75 would in a round band. By direction and band, the masses run from about 0.91 to 7.1 or more, so one mass stands for them only roughly. So heavy a carrier, with so short a length, may really be a small polaron, which this model doesn't describe. Many carriers would lie further from the edge than the band was followed, so the conductivity mass and the polaron's mass are rough. The band is no ellipsoid, and by a rough estimate its warping could change the polaron's mass by a tenth to a fifth. Another valley at a point near k = (0.55, 0, 0.08), 0.07 eV further from the gap, is left out.", "Each band within 0.12 eV of an edge is calculated out to 0.4 Å⁻¹ from it, and interpolated smoothly between the calculated directions. The conductivity mass is from the carriers' mean squared speed in those bands, by Boltzmann's weights. Their kT is set to two fifths of the phonons' energy, so that a parabolic band's current would be carried at that energy.", "For the coupling and the range of masses, a band is taken as a parabola in each direction, which understates α and the polaron's mass where it flattens further out. Where it doesn't reach the phonons' energy, the parabola is fitted where it comes nearest to that, and is rough. In the coupling, a split-off band counts by its Boltzmann factor at 300 K, or is left out if it's over 0.04 eV away and flat in some direction. A polaron's mass is the conductivity mass times the factor that Feynman's whole solution gives for the ellipsoid that best fits its band.", "The remaining notes are on the crystal's structure and ground state.", "The crystal's relaxation moved far from the starting structure.", "Learned potentials relaxed some other structures of this formula and put them higher, and DFT didn't calculate them, so one may still be lower."]}, "run_times": {"this_property": ["r²SCAN DFPT Γ-point phonons, permittivity and Born charges with their ground state (24 atoms, 36 k-points, 288-point k-mesh for the field's response in a reduced basis): 20 min on 16 vCPUs (AMD EPYC).", "r²SCAN single point with band energies, 2 runs (24 atoms, 36 k-points): 12 s (bands at 196 k-points) and 23 s (bands at 105 k-points) on 16 vCPUs (AMD EPYC).", "r²SCAN single point with band energies, 4 runs (24 atoms, 36 k-points): from 20 s (bands at 10 k-points) to 89 s (bands at 169 k-points) on 4 vCPUs, summing to 2.6 min.", "Together these used 5.8 vCPU-hours."]}}